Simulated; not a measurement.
{"formula": "NbO2", "space_group": "P2_1/c", "property": "electric field gradients and quadrupole couplings", "method": {"name": "r²SCAN", "program": "dft", "known_error": "In our tests on 74 crystals, none a known magnet or with a U, 83 quadrupole couplings lay typically 10% from the measured ones, but small ones can be far off, and in four salts with nearly degenerate d orbitals Fe's Mössbauer splittings were mostly 1.6 to 3 times too large."}, "notes": ["The gradients are for atoms at rest. Vzz is the tensor's principal value of largest size. A coupling is the size of eQVzz/h, for the isotope's tabulated quadrupole moment Q (Stone, IAEA, INDC(NDS)-0833, 2021). A site's number counts its element's sites in the structure's order.", "The gradients are those of the magnetic state, whose order, uneven filling of the orbitals or slight distortion can give a site a gradient or an asymmetry that the structure's symmetry forbids. Where it makes a site's atoms differ, the largest is given. An NQR line leaves out the hyperfine field of that order, which would split it.", "The remaining notes are on the crystal's structure and ground state.", "Without a U, r²SCAN can turn an insulating oxide or halide with moments into a metal.", "r²SCAN can give a metal moments that are too large, or that the real one lacks, and can choose the wrong order."], "caution": "Some of these results are doubtful; see the notes after them.", "structure": {"cell": {"a": 5.025, "b": 4.988, "c": 5.328, "beta": 102.84}, "sites": [["Nb", "4e", 0.2156, 0.0543, 0.2933], ["O", "4e", 0.0677, 0.7477, 0.0201], ["O", "4e", 0.4397, 0.1816, 0.6401]], "relaxed_in": "r²SCAN", "starting_structure": "a calculated one from the Alexandria database"}, "values": {"sites": {"Nb": {"Vzz_1e21_V_per_m2": -6.69, "asymmetry": 0.28, "Vzz_axis": "at 46° to its shortest bond (to O)", "isotope": "93Nb", "quadrupole_coupling_size_MHz": 51.7, "highest_NQR_line_MHz": 8.57}, "O1": {"Vzz_1e21_V_per_m2": 1.45, "asymmetry": 0.23, "isotope": "17O", "quadrupole_coupling_size_MHz": 0.897, "highest_NQR_line_MHz": 0.266}, "O2": {"Vzz_1e21_V_per_m2": -3.1, "asymmetry": 0.78, "isotope": "17O", "quadrupole_coupling_size_MHz": 1.92, "highest_NQR_line_MHz": 0.527}}}, "ground_state": {"method": "r²SCAN", "program": "dft", "energy_above_hull_meV_per_atom": 53, "magnetic_order": "antiferromagnetic"}, "notes_on_the_results": {"notes": ["By Löwdin's projections, Nb's d orbitals hold 3.26 electrons, and dxy + dx²−y² − (dxz + dyz)/2 − dz² is −0.24, with z along the axis of Vzz. These counts move charge from anions to cations, so they compare only between sites with like neighbours, and to about 0.03 electron. A positive imbalance makes Vzz more positive, but uneven p orbitals, which aren't counted, often outweigh it.", "At O1 and O2, a coarser mesh of k-points may change the gradient by up to a quarter, or by 0.04 × 10²¹ V/m² where it is small.", "The remaining notes are on the crystal's structure and ground state.", "The crystal lies 53 meV per atom above another structure of this formula, one from the Materials Project in space group I4_1/a."]}, "run_times": {"this_property": ["r²SCAN single point with electric field gradients, 2 runs (12 atoms, spin-polarised): 57 s (672 k-points) and 91 s (1,440 k-points) on 16 vCPUs (AMD EPYC).", "r²SCAN single point (12 atoms, 672 k-points, spin-polarised): 62 s on 16 vCPUs (AMD EPYC).", "Together these used 56 vCPU-minutes."]}}